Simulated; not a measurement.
{"formula": "AlCrF5", "space_group": "Immm", "property": "electronic permittivity and Born charges", "method": {"name": "HSE06 perturbation theory, with the ions held, on the structure from r²SCAN+U (U = 1 eV on Cr), in its magnetic order", "program": "dft", "known_error": "In our tests of HSE06 on 15 magnetic insulators, beside four in which it gave no value or didn't finish, the electronic permittivity was typically 6% from the measured one, and no crystal's mean error was much over 10%, except in two compounds of Eu, whose values were 20 and 51% too high."}, "notes": ["The indices and the reflectance, at normal incidence, hold well below the gap and above the vibrations, and the polarisability is by Clausius and Mossotti's relation. A single permittivity is a mean over directions, and the single index and the reflectance follow from the mean electronic permittivity. The principal indices are listed lowest first, and the birefringence is their spread.", "Tensors have x along a and y in the plane of a and b, and a Born tensor is that of the atom at its site's listed position, with a row for each direction of the field. An element's sites are numbered in the structure's order.", "The structure's stability wasn't tested in HSE06.", "The remaining notes are on the crystal's structure and ground state.", "In our tests on five chlorides and bromides, the gap in r²SCAN with a U was up to 1.5 eV too narrow. We have tested no fluoride, whose gap may be several eV too narrow.", "r²SCAN+U can choose the wrong magnetic order, or give one to a crystal that really has none."], "caution": "The crystal's structure or ground state is in some doubt; see the notes after the results.", "values": {"electronic_permittivity": 2.07, "refractive_index": 1.44, "principal_refractive_indices": [1.43, 1.44, 1.443], "birefringence": 0.012, "reflectance_below_the_gap": 0.032, "electronic_polarisability_Å3_per_formula_unit": 5.25, "electronic_permittivity_tensor": [[2.07, 0, 0], [0, 2.05, 0], [0, 0, 2.08]], "born_charges_e": [{"site": "Al", "mean": 3.09, "tensor": [[2.98, 0, 0], [0, 3.1, 0], [0, 0, 3.18]]}, {"site": "Cr", "mean": 2.24, "tensor": [[2.31, 0, 0], [0, 1.9, 0], [0, 0, 2.5]]}, {"site": "F1", "mean": -1.08, "tensor": [[-1.64, 0, 0], [0, -0.88, 0], [0, 0, -0.72]]}, {"site": "F2", "mean": -1.08, "tensor": [[-1.17, 0, 0], [0, -1.4, 0], [0, 0, -0.65]]}, {"site": "F3", "mean": -1.05, "tensor": [[-0.65, 0, 0], [0, -0.65, 0], [0, 0, -1.83]]}]}, "structure": {"cell": {"a": 3.611, "b": 6.213, "c": 7.468}, "sites": [["Al", "2a", 0, 0, 0], ["Cr", "2c", 0.5, 0.5, 0], ["F", "2b", 0, 0.5, 0.5], ["F", "4g", 0, 0.291, 0], ["F", "4i", 0, 0, 0.2393]], "relaxed_in": "r²SCAN+U (U = 1 eV on Cr)", "starting_structure": "a calculated one from the Materials Project"}, "ground_state": {"method": "r²SCAN+U", "program": "dft", "energy_above_hull_meV_per_atom": 29, "magnetic_order": "ferromagnetic", "kind_of_order_is_decided_in_this_method": false}, "notes_on_the_results": {"notes": ["The remaining notes are on the crystal's structure and ground state.", "The lowest calculated mixture of competing phases rests on the fitted energy of Cr, with which that metal's compounds are usually off by 0.1 eV for each of its atoms, and seldom by over 0.3. Alloys and other metal-rich compounds of Cr are left out in r²SCAN+U, and one of them might lower the mixture.", "The magnetic order is undecided, since the lowest states are too close to rank with confidence.", "The gap depends on the order: in r²SCAN+U and on the same k-points, another state, with opposed spins and no net moment, has a gap that is 0.17 eV wider."]}, "run_times": {"this_property": ["HSE06 single point (7 atoms, 45 k-points, spin-polarised): 13 s on 16 vCPUs (AMD EPYC).", "HSE06 DFPT permittivity and Born charges with their ground state (7 atoms, 45 k-points, further k-points of its own for the field's response, spin-polarised): 76 s on 16 vCPUs (Intel Xeon).", "Together these used 24 vCPU-minutes."]}}